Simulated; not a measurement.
{"formula": "ZnSnP2", "space_group": "I-42d", "property": "the electronic and static permittivities, Born charges and optical vibrations at Γ", "method": {"name": "the dielectric response, starting from the crystal as relaxed in r²SCANh", "program": "our DFT code", "run_in": "r²SCANh", "by_quantity": ["birefringence: r²SCANh, of the electrons alone, at long wavelengths; in size", "refractive index: r²SCANh, of the electrons alone, at long wavelengths"], "in_general": "Perturbation theory gives the electronic permittivity and, except in most magnets, the Born charges. Where it can't take the ground state's functional, another stands in. Harmonic vibrations give the ions' part. Against measurements, r²SCAN's electronic permittivity was typically 5% off (HSE06's 2%), at worst 31% high or 66% low, and the top frequency 3%. Across 120 crystals, r²SCAN's static permittivity was typically 4% off below 20, and 21% above. Our DFT code gives the electrons' response and force constants. A repeat uses VASP. Our own scripts take slopes where runs give only forces or Berry phases, impose symmetry and sum rules, find the modes, and apply Gonze and Lee's formulas.", "caveats": ["Our DFT code calculated the response to a field and the vibrations at Γ by perturbation theory in r²SCANh, for the relaxed crystal. The force constants come from a coarser k-mesh than usual, and are corrected by the change that r²SCAN shows between the two. The field's k-mesh was a little too coarse. So the response is corrected by two thirds of the change that r²SCAN shows from that mesh to a converged one, since HSE06's electronic permittivity changed by about that share in our tests."]}, "values": {"electronic_permittivity": 9.73, "static_permittivity": 12.0, "refractive_index": 3.12, "birefringence": 0.008, "lowest_optical_vibration_at_Γ_in_cm⁻¹": 88, "highest_vibration_at_Γ_without_the_longitudinal_shift_in_cm⁻¹": 363, "highest_vibration_at_Γ_with_the_longitudinal_shift_in_cm⁻¹": 368}, "structure": {"cell": {"a": 5.645, "c": 11.305}, "sites": [["Zn", "4a", 0, 0, 0], ["Sn", "4b", 0, 0, 0.5], ["P", "8d", 0.23, 0.25, 0.125]], "relaxed_in": "r²SCANh", "starting_structure": "a calculated one from the Materials Project"}, "notes_on_the_results": {"notes": ["Our DFT code calculated the response to a field and the vibrations at Γ by perturbation theory in r²SCANh, for the relaxed crystal. The force constants come from a coarser k-mesh than usual, and are corrected by the change that r²SCAN shows between the two. The field's k-mesh was a little too coarse. So the response is corrected by two thirds of the change that r²SCAN shows from that mesh to a converged one, since HSE06's electronic permittivity changed by about that share in our tests. Uncorrected, its mean is 9.62.", "Electronic permittivity ε∞, with the ions held: 9.72 in the plane of a and b and 9.77 along c, with a mean of 9.73. Well below the gap and above the vibrations, the mean gives a refractive index of 3.120, and the birefringence is 0.008, with the higher index for a field along c.", "Born charges in e, as means over directions: Zn +1.76, Sn +2.57, P −2.16.", "Static permittivity, with the ions free and the cell held: 11.9 in the plane of a and b and 12.1 along c, with a mean of 12.0. Of the 2.22 that the ions add to the mean, 0.74 comes from the vibration at 313 cm⁻¹ (kinetic energy 79% P and 18% Zn), 0.70 from that at 318 cm⁻¹ (74% P and 19% Zn) and 0.51 from that at 330 cm⁻¹ (80% P and 15% Sn). The polar vibrations' mean frequency, weighted by what each adds and taken over inverse squares, is 321 cm⁻¹. That leaves out those under 313 cm⁻¹, which together add only 0.09.", "Optical vibrations at Γ, without the longitudinal shift, in cm⁻¹: 88* (×2), 104*, 107, 120* (×2), 177* (×2), 205, 306, 311, 313* (×2), 318*, 330* (×2), 343* (×2), 344, 360, 363*. Those marked * are infrared-active. The lowest one's kinetic energy is 47% Sn, 37% Zn and 16% P, and the highest one's 89% P. With the field that a long polar wave brings, the highest frequency in any direction is 368 cm⁻¹, and that vibration's kinetic energy is 85% P and 15% Sn."]}, "run_times": {"this_calculation": ["Our DFT code, r²SCANh DFPT Γ-point phonons with their ground state (8 atoms, 32 k-points): 6.0 min on 16 vCPUs (AMD EPYC).", "Our DFT code, r²SCAN DFPT Γ-point phonons with their ground state (8 atoms, 32 k-points): 85 s on 4 vCPUs (AMD EPYC).", "Our DFT code, r²SCAN DFPT Γ-point phonons with their ground state (8 atoms, 147 k-points): 2.8 min on 16 vCPUs (AMD EPYC).", "Our DFT code, r²SCANh single point (8 atoms, 75 k-points): 73 s on 16 vCPUs (AMD EPYC).", "Our DFT code, r²SCANh DFPT permittivity and Born charges with their ground state, 2 runs (8 atoms): 3.3 min (75 k-points) and 9.0 min (6×6×6 k-mesh) on 32 vCPUs.", "Our DFT code, r²SCAN DFPT permittivity and Born charges with their ground state (8 atoms, 75 k-points): 2.1 min on 4 vCPUs (Intel Xeon).", "Our DFT code, r²SCAN DFPT permittivity and Born charges with their ground state, 3 runs (8 atoms): from 68 s (6×6×6 k-mesh) to 9.9 min (600 k-points, 1,152-point non-uniform k-mesh for the field's response in a reduced basis) on 16 vCPUs, summing to 12 min.", "Together these used 13 vCPU-hours."]}}